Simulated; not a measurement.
{"formula": "CaAl2Se4", "space_group": "P4/nbm", "property": "spin–orbit splittings at the band edges", "method": {"name": "r²SCAN with spin–orbit coupling", "program": "dft", "known_error": "In our tests on 11 semiconductors with no atom heavier than tellurium, r²SCAN's split-off energies were typically 5% under the measured ones (in Carrier and Wei, arXiv:cond-mat/0403409), while its gaps are usually too narrow, and its spin splittings have had only one test against measurement (Sakano et al., arXiv:1205.3005)."}, "notes": ["The bands, and so the gap, were made self-consistent with spin–orbit coupling, with no atom moved.", "The crystal has an inversion, which with time reversal keeps every level twofold, so no band's spins are split.", "Coordinates of k are in the reciprocal axes of the conventional cell.", "The remaining notes are on the crystal's structure and ground state.", "The gap in r²SCAN+rVV10 is typically 20 to 30% too narrow, by our tests."], "caution": "The crystal's structure or ground state is in some doubt; see the notes after the results.", "values": {"r²SCAN_gap_without_the_coupling_eV": 3.07, "r²SCAN_gap_with_the_coupling_eV": 3.03, "valence_top_at": "near k = (0.25, 0.25, 0)", "conduction_bottom_at": "Z", "valence_spin_splitting_meV": 0, "valence_spin_splitting_coefficient_α_eV_Å": 0, "conduction_spin_splitting_meV": 0, "conduction_spin_splitting_coefficient_α_eV_Å": 0}, "structure": {"origin_choice": 2, "cell": {"a": 7.495, "c": 6.185}, "sites": [["Ca", "2a", 0.25, 0.25, 0], ["Al", "2c", 0.75, 0.25, 0], ["Al", "2d", 0.75, 0.25, 0.5], ["Se", "8m", 0.0772, 0.9228, 0.247]], "relaxed_in": "r²SCAN+rVV10", "starting_structure": "a guess, made by putting other elements into a structure that a learned potential had relaxed, and scaling its cell"}, "ground_state": {"method": "r²SCAN+rVV10", "program": "dft", "energy_above_hull_meV_per_atom": 8, "magnetic_order": "none"}, "notes_on_the_results": {"notes": ["Without the coupling, neither edge is a threefold level that lies clear of the other bands, so no split-off energy is given.", "The remaining notes are on the crystal's structure and ground state.", "The crystal lies 8 meV per atom above another structure of this formula, one from OQMD in space group Fddd."]}, "run_times": {"this_property": ["r²SCAN single point, 2 runs (14 atoms): 10 s (108 k-points) and 15 s (36 k-points) on 4 vCPUs.", "r²SCAN single point with band energies, 3 runs (14 atoms, 36 k-points): from 11 s (bands at 10 k-points) to 31 s (bands at 37 k-points) on 4 vCPUs (AMD EPYC), summing to 53 s.", "r²SCAN+SOC single point with band energies (14 atoms, 36 k-points, with a search for the band edges over many further k-points): 14 s on 16 vCPUs (AMD EPYC).", "Together these used 8.9 vCPU-minutes."]}}